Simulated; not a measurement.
{"formula": "InAlP2", "space_group": "I-42d", "property": "point defect", "of": {"defect": "interstitial H"}, "method": {"name": "DD-RSH-CAM supercell at one k-point, with the atoms held where r²SCAN left them after a search in PBEsol, and corrected for its size", "program": "VASP 6.6.1, with our DFT code for the band gap and the permittivities, and pydefect 0.10.1 for the correction", "known_error": "Hydrogen's levels were 0.13 eV from measured ones on average in eight semiconductors."}, "notes": ["Charges from +1 to −1 were calculated, in a supercell of 48 atoms whose images lie 10.6 Å apart. There, at one mean-value k-point, away from Γ, VASP relaxed ten defect structures with PBEsol, and then, with r²SCAN, the best at each charge that the defect held. A relaxation stops, often at its first step in the second functional, once it is predicted to gain under 4 meV more in the first or 8 meV in the second, and that gain is counted. One that runs out of steps may have up to 50 meV left. The size correction (after Kumagai and Oba) uses a static permittivity of 10.9 to 11.1 by axis.", "VASP then ran DD-RSH-CAM on four of the defect's structures and on the perfect cell, with the atoms held. Those are the states that were stable in r²SCAN or might become so, and the hybrid hasn't tested any other charge. The valence-band top is the perfect cell's highest level, moved by r²SCAN's step from its k-point to the true top, and the gap of 2.5 eV is DD-RSH-CAM's by our DFT code. DD-RSH-CAM's share of exact exchange falls from 100% at short range to 12% at long range, which is the inverse of the crystal's electronic permittivity, and is half way between at 0.4 Å.", "Only its likeliest places were calculated, so a lower one may have been missed. Only the nearest neighbours are listed, so longer bonds may be left out.", "The remaining notes are on the crystal's structure and ground state.", "The gap in r²SCAN is typically 20 to 30% too narrow, by our tests."], "structure": {"cell": {"a": 5.691, "c": 11.327}, "sites": [["In", "4a", 0, 0, 0], ["Al", "4b", 0, 0, 0.5], ["P", "8d", 0.2773, 0.25, 0.125]], "relaxed_in": "r²SCAN", "starting_structure": "a calculated one from the Alexandria database"}, "values": {"host_band_gap_eV": 2.47, "stable_charges": [1, -1], "transition_levels": [{"charges": "+1/-1", "above_valence_band_eV": 1.52, "below_conduction_band_eV": 0.95}]}, "ground_state": {"method": "r²SCAN", "program": "our DFT code", "energy_above_hull_meV_per_atom": 0, "magnetic_order": "none"}, "notes_on_the_results": {"notes": ["As the Fermi level rises through the gap, the defect's charge goes from +1 to −1. (+1/−1) lies 1.52 eV above the valence-band top and 0.95 eV below the conduction-band bottom. It takes more than one electron at once (negative U), and there the charge 0 lies 0.53 eV higher.", "Counting from the valence-band top, the study from r²SCAN's energies, in HSE06's gap of 2.4 eV, has (+1/−1) at 1.40 eV. That puts (+1/−1) 0.95 eV below HSE06's conduction-band bottom.", "At a charge of +1, it has 1 P at 1.41 Å. At a charge of −1, it has 2 Al at 1.89 to 1.93 Å."]}, "run_times": {"this_property": ["Our DFT code, r²SCAN DFPT permittivity and Born charges with their ground state (8 atoms, 75 k-points, 7×7×7 k-mesh for the density and further k-points of its own for the field's response): 58 s on 4 vCPUs (AMD EPYC).", "Our DFT code, RPA@r²SCAN dielectric matrix at one q-point with its ground state (8 atoms, 4 k-points, 765 empty bands, 150 eV screening cutoff): 10 s on 16 vCPUs (AMD EPYC).", "Our DFT code, DD-RSH-CAM single point (8 atoms, 75 k-points): 18 s on 16 vCPUs (AMD EPYC).", "Our DFT code, DD-RSH-CAM's screened stand-in single point with band energies (8 atoms, 75 k-points, bands at 3 k-points): 39 s on 16 vCPUs (AMD EPYC).", "Our DFT code, r²SCAN single point (8 atoms, 75 k-points): 5 s on 4 vCPUs (AMD EPYC).", "Our DFT code, HSE06 single point with band energies (8 atoms, 75 k-points, bands at 3 k-points): 38 s on 16 vCPUs (AMD EPYC).", "Our DFT code, r²SCAN single point with band energies (8 atoms, 5×5×5 k-mesh, bands at 4 k-points): 6 s on 4 vCPUs (AMD EPYC).", "Our DFT code, r²SCAN DFPT Γ-point phonons, permittivity and Born charges with their ground state (8 atoms, 75 k-points, 7×7×7 k-mesh for the density and further k-points of its own for the field's response): 26 s on 16 vCPUs (AMD EPYC).", "pydefect, finite-size charge corrections, 16 runs: 2 to 3 s each on 4 vCPUs, summing to 35 s.", "Its runs, timed or not, include those on the perfect crystal, and the semilocal search for the defect's structures."]}}